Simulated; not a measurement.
{"formula": "KSn(C2O4)F", "space_group": "P2_1/c", "property": "spin–orbit splittings at the band edges", "method": {"name": "r²SCAN with spin–orbit coupling", "program": "dft", "known_error": "In our tests on 11 semiconductors with no atom heavier than tellurium, r²SCAN's split-off energies were typically 5% under the measured ones (in Carrier and Wei, arXiv:cond-mat/0403409), while its gaps are usually too narrow, and its spin splittings have had only one test against measurement (Sakano et al., arXiv:1205.3005)."}, "notes": ["The bands, and so the gap, were made self-consistent with spin–orbit coupling, with no atom moved.", "The crystal has an inversion, which with time reversal keeps every level twofold, so no band's spins are split.", "Coordinates of k are in the reciprocal axes of the conventional cell.", "The remaining notes are on the crystal's structure and ground state.", "The gap in r²SCAN+rVV10 is typically 20 to 30% too narrow, by our tests."], "values": {"r²SCAN_gap_without_the_coupling_eV": 2.84, "r²SCAN_gap_with_the_coupling_eV": 2.84, "valence_top_at": "Γ", "conduction_bottom_at": "zone-boundary point k = (0.5, 0, −0.5)", "valence_spin_splitting_meV": 0, "valence_spin_splitting_coefficient_α_eV_Å": 0, "conduction_spin_splitting_meV": 0, "conduction_spin_splitting_coefficient_α_eV_Å": 0}, "structure": {"cell": {"a": 7.683, "b": 9.52, "c": 7.6, "beta": 112.05}, "sites": [["K", "4e", 0.1159, 0.3218, 0.416], ["Sn", "4e", 0.3512, 0.6839, 0.4534], ["C", "4e", 0.256, 0.517, 0.0513], ["C", "4e", 0.2929, 0.502, 0.8649], ["O", "4e", 0.2307, 0.0873, 0.6334], ["O", "4e", 0.2572, 0.6448, 0.1071], ["O", "4e", 0.3248, 0.1139, 0.3125], ["O", "4e", 0.2877, 0.6188, 0.7782], ["F", "4e", 0.0764, 0.627, 0.3664]], "relaxed_in": "r²SCAN+rVV10", "starting_structure": "a measured one from the Crystallography Open Database"}, "ground_state": {"method": "r²SCAN+rVV10", "program": "dft", "energy_above_hull_meV_per_atom": 126, "magnetic_order": "none"}, "notes_on_the_results": {"notes": ["Without the coupling, neither edge is a threefold level that lies clear of the other bands, so no split-off energy is given.", "The remaining notes are on the crystal's structure and ground state.", "Its volume ends 7% smaller than in the measured structure from which it began. The calculation leaves out thermal and zero-point expansion."]}, "run_times": {"this_property": ["r²SCAN single point (36 atoms, 20 k-points): 17 s on 4 vCPUs (AMD EPYC).", "r²SCAN single point (36 atoms, 90 k-points): 21 s on 16 vCPUs (AMD EPYC).", "r²SCAN single point with band energies, 3 runs (36 atoms, 20 k-points): from 10 s (bands at 10 k-points) to 24 s (bands at 71 k-points) on 16 vCPUs (AMD EPYC), summing to 53 s.", "r²SCAN+SOC single point with band energies (36 atoms, 20 k-points, with a search for the band edges over many further k-points): 35 s on 16 vCPUs (AMD EPYC).", "Together these used 30 vCPU-minutes."]}}